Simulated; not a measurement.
{"material": "amorphous SiO₂/largely crystalline HfO₂ with an oxide layer of 75% Zr and 25% Sc", "family": "dipole layers between amorphous silica and largely crystalline hafnia", "design": {"dopant": "Zr", "codopant": "Sc", "share": 25}, "added_cations_1e14_per_cm2": {"Sc": 1.81, "Zr": 5.44}, "method": "Learned potentials made this structure. NEP89 quenched the two films, and PET-MAD relaxed them, and then, with every mass set to 25 u, melted the middle of the stack at 5000 K, held it at 3200 K for 4.5 ps, cooled it to 1400 K in 9 ps and then to 100 K, and relaxed it. r²SCAN at 500 eV (PAW, Γ point, dipole correction) then relaxed it for up to 12 steps, towards 0.12 eV/Å. Atoms tagged 0 stayed where the potentials put them, and those tagged 2 moved as one body. The undoped stacks' and crystalline oxides' values were calculated beforehand in the DFT code, with the same PAW files. A threshold shift is the vacuum step of a blank, which is the same stack with a layer of HfO₂, less this stack's.", "check_against_measurements": "This method missed its check: for six elements, differences between mean shifts were 0.32 V off, where 0.25 was allowed and predicting no change gives 0.44. That supports a large change's direction, and not its size. The other quantities are unchecked. Measured with Sc alone, in other stacks: −0.05 V for a whole film of its oxide, with fixed charge taken out (Adachi et al., ECS Transactions 11(4), 157, 2007). No measured shift was compared for Zr.", "limits": "There is no silicon channel, gate metal or fixed charge, and the layer was put at the interface by hand. The potentials have no explicit long-range electrostatics. PET-MAD's energies favour large dipoles more than r²SCAN's do, so it probably exaggerates differences between layers. The slab's free faces can set its gap. The melt's height is fixed by an assumed volume for each oxide, which the added thickness mostly repeats.", "note": "This is one small glass. Its step scatters from glass to glass by 0.6 to 1.2 V, depending on the layer, so only the mean of many is a prediction. A state's shares are as the DFT code divides it among the atoms, and another division would give other shares.", "zero_of_the_shifts": "The blank only adds HfO₂ to HfO₂, which should shift nothing, yet its vacuum step lies 0.26 ± 0.05 V from that of the stack with no layer, for an unknown cause. So the zero of these shifts is unsure by about that much, and those from the blank were mostly more negative than the measured ones. This layer's mean shift is negative from the blank and positive from the stack with no layer, so the calculation doesn't show which way it moves a threshold.", "threshold_shift_of_all_cells_V": {"mean": -0.095, "standard_error": 0.066, "cells": 127, "mean_from_the_stack_with_no_layer": 0.167}, "r2SCAN": {"vacuum_step_hafnia_less_silica_eV": -2.952, "slab_gap_eV": 3.054, "highest_filled_state_shares": {"Si": 0.04, "O": 0.96, "Hf": 0.0, "Sc": 0.0, "Zr": 0.0}, "lowest_empty_state_shares": {"Si": 0.0, "O": 0.36, "Hf": 0.4, "Sc": 0.05, "Zr": 0.19}, "threshold_shift_V": 1.426, "largest_force_left_eV_per_angstrom": 0.157, "dopants": {"Sc": {"effective_coordination_number": 5.22, "oxygen_bond_angstrom": 2.074, "share_of_its_oxygens_on_Si": 0.0, "share_of_its_oxygens_on_Hf": 0.91}, "Zr": {"effective_coordination_number": 4.93, "oxygen_bond_angstrom": 2.084, "share_of_its_oxygens_on_Si": 0.56, "share_of_its_oxygens_on_Hf": 0.4}}, "Si_O_Si_bridges": 42, "oxygens_on_one_Si": 13, "O_O_bonds": 0}, "structure_from_the_learned_potentials": {"cell_angstrom": [10.5, 10.5, 29.0], "elements": "Si Si O O Si O Si O Si Si O O O O O O Si O O Si O O Si O O O O O Si O O O O Si O O Si Si O O Si O Si Si O O Si Si O O O O O O Si O O O O O O O Si O O Si O Si Si O O Si O O O Hf Hf O Hf Hf O Hf Hf O O O O O O Hf O O O O O O O O O Hf Hf O O O Hf Hf O O O Hf O O O O Hf O Hf O O Hf Hf O Hf Hf Hf Hf O O O O O Hf O Hf O O O O O Hf O O O Hf Sc Zr O Zr O O Zr O O Zr O O O O Zr O O Sc O O Zr O O", "tags": "10101111000111100010000110110000000110011110001110101001110001100001000111221222111212212211122122212112111212222121112212112121112222112121112211111111111111111111111", "positions_angstrom": [[9.76, 2.719, 12.181], [3.743, 7.962, 6.166], [0.388, 4.297, 18.15], [6.683, 7.696, 8.062], [9.296, 8.102, 12.204], [1.334, 7.924, 9.45], [6.295, 9.281, 12.034], [2.731, 5.643, 9.258], [7.82, 4.75, 7.22], [2.595, 2.684, 7.496], [5.491, 1.182, 6.333], [10.2, 9.21, 13.01], [1.716, 4.899, 14.495], [4.266, 1.238, 10.559], [6.066, 9.925, 10.554], [7.615, 5.301, 8.738], [2.109, 6.927, 8.476], [10.08, 1.79, 8.332], [6.131, 6.516, 10.546], [6.416, 6.373, 8.946], [4.412, 10.348, 8.295], [3.906, 3.559, 7.815], [4.159, 0.345, 6.758], [6.213, 10.356, 13.267], [3.501, 1.313, 15.215], [9.396, 4.462, 7.056], [3.231, 2.818, 12.373], [3.298, 0.1, 12.728], [6.806, 7.455, 6.45], [1.114, 6.364, 7.344], [6.284, 1.548, 8.829], [2.072, 2.208, 8.932], [2.573, 7.153, 5.314], [4.028, 4.717, 8.936], [5.128, 5.672, 8.283], [10.184, 2.595, 10.649], [10.428, 8.759, 9.395], [6.64, 1.864, 7.264], [7.368, 5.939, 6.194], [4.246, 5.519, 12.413], [10.024, 0.165, 13.674], [9.663, 6.684, 12.917], [5.982, 7.706, 16.366], [9.496, 8.738, 6.522], [3.752, 9.564, 5.866], [1.523, 3.654, 6.822], [3.054, 1.286, 11.62], [0.629, 1.512, 9.648], [4.488, 4.04, 10.323], [0.493, 5.216, 5.126], [7.736, 8.566, 12.294], [6.892, 3.44, 6.987], [8.526, 4.569, 15.226], [9.544, 8.254, 8.083], [1.056, 6.641, 5.752], [9.606, 8.13, 10.645], [0.229, 10.32, 9.555], [1.582, 1.128, 11.076], [3.296, 7.754, 7.731], [2.926, 1.389, 6.605], [8.011, 1.134, 6.866], [9.303, 1.236, 12.709], [4.414, 3.872, 11.911], [10.473, 7.84, 5.569], [5.292, 7.533, 5.834], [9.605, 1.288, 6.838], [10.063, 10.273, 6.456], [5.27, 0.487, 9.548], [0.107, 3.94, 6.118], [7.954, 8.522, 5.98], [10.096, 2.412, 5.73], [5.586, 6.522, 12.073], [2.961, 1.064, 18.664], [5.993, 9.412, 20.155], [1.96, 4.138, 22.056], [8.68, 0.637, 23.438], [1.487, 2.501, 18.063], [4.678, 7.643, 21.863], [3.433, 0.639, 23.448], [6.094, 2.388, 22.338], [5.693, 7.948, 17.976], [1.844, 9.726, 18.509], [4.68, 2.85, 16.178], [9.93, 4.141, 21.852], [2.77, 3.857, 19.164], [9.929, 0.64, 21.856], [4.729, 2.392, 23.814], [2.027, 9.499, 16.499], [4.679, 0.643, 21.86], [0.846, 5.889, 22.338], [3.564, 6.181, 19.404], [8.62, 9.39, 19.959], [0.944, 7.7, 18.263], [9.928, 7.64, 21.853], [1.959, 7.641, 22.058], [5.784, 0.614, 18.096], [9.977, 2.392, 23.812], [7.537, 9.39, 23.862], [7.536, 5.885, 23.867], [7.311, 9.461, 18.389], [6.094, 9.389, 22.34], [10.144, 6.355, 15.891], [8.248, 3.932, 18.001], [2.286, 2.389, 23.874], [9.821, 7.713, 19.637], [9.641, 0.713, 19.752], [3.509, 9.182, 19.541], [2.287, 9.39, 23.873], [0.644, 9.451, 20.19], [3.431, 7.639, 23.45], [7.208, 0.639, 22.046], [4.679, 4.146, 21.862], [1.959, 0.639, 22.06], [2.53, 6.296, 16.68], [0.846, 2.389, 22.342], [5.58, 2.39, 20.17], [8.578, 5.78, 17.107], [5.9, 5.852, 20.218], [9.978, 9.385, 23.812], [8.683, 7.636, 23.439], [9.553, 4.07, 19.714], [7.536, 2.387, 23.861], [4.614, 0.524, 19.676], [4.855, 7.61, 19.781], [0.845, 9.388, 22.341], [1.834, 5.679, 18.574], [7.209, 4.139, 22.048], [8.627, 3.83, 12.686], [5.788, 3.324, 12.527], [2.803, 3.358, 16.599], [7.206, 7.637, 22.054], [3.431, 4.139, 23.449], [9.978, 5.886, 23.809], [8.682, 4.136, 23.437], [0.696, 5.958, 20.234], [0.466, 0.668, 18.228], [4.728, 5.89, 23.824], [0.505, 2.442, 20.076], [2.286, 5.89, 23.869], [4.651, 4.26, 19.695], [8.636, 7.95, 17.871], [8.858, 5.952, 19.282], [4.73, 9.392, 23.819], [6.092, 5.887, 22.346], [7.114, 2.34, 18.503], [1.756, 2.686, 14.82], [8.295, 0.679, 18.103], [6.933, 4.165, 13.927], [5.396, 3.579, 17.907], [6.905, 6.398, 16.301], [10.094, 5.139, 14.073], [1.033, 0.586, 14.186], [4.731, 7.561, 15.398], [7.07, 0.293, 14.953], [6.501, 2.193, 15.326], [0.546, 2.395, 16.215], [4.841, 4.45, 15.013], [8.423, 2.378, 20.058], [3.376, 6.068, 14.846], [6.647, 5.96, 13.154], [0.391, 3.254, 13.272], [1.142, 7.671, 16.136], [8.995, 0.055, 14.926], [2.287, 7.859, 14.422], [2.728, 9.975, 14.496], [6.73, 9.187, 16.15], [5.196, 8.082, 12.332]]}, "structure_after_r2SCAN": {"cell_angstrom": [10.5, 10.5, 29.0], "elements": "Si Si O O Si O Si O Si Si O O O O O O Si O O Si O O Si O O O O O Si O O O O Si O O Si Si O O Si O Si Si O O Si Si O O O O O O Si O O O O O O O Si O O Si O Si Si O O Si O O O Hf Hf O Hf Hf O Hf Hf O O O O O O Hf O O O O O O O O O Hf Hf O O O Hf Hf O O O Hf O O O O Hf O Hf O O Hf Hf O Hf Hf Hf Hf O O O O O Hf O Hf O O O O O Hf O O O Hf Sc Zr O Zr O O Zr O O Zr O O O O Zr O O Sc O O Zr O O", "tags": "10101111000111100010000110110000000110011110001110101001110001100001000111221222111212212211122122212112111212222121112212112121112222112121112211111111111111111111111", "positions_angstrom": [[9.76, 2.763, 12.181], [3.743, 7.962, 6.166], [0.458, 4.77, 17.789], [6.683, 7.696, 8.062], [9.358, 8.22, 12.158], [1.333, 7.91, 9.464], [6.364, 9.402, 11.987], [2.728, 5.64, 9.262], [7.82, 4.75, 7.22], [2.595, 2.684, 7.496], [5.491, 1.182, 6.333], [10.352, 9.328, 12.85], [1.867, 5.082, 14.205], [4.295, 1.326, 10.48], [6.107, 9.951, 10.487], [7.615, 5.301, 8.738], [2.109, 6.927, 8.476], [10.08, 1.79, 8.332], [6.145, 6.604, 10.517], [6.416, 6.373, 8.946], [4.412, 10.348, 8.295], [3.906, 3.559, 7.815], [4.159, 0.345, 6.758], [6.318, 10.585, 13.115], [3.788, 1.4, 15.011], [9.396, 4.462, 7.056], [3.308, 2.866, 12.373], [3.47, 0.126, 12.575], [6.806, 7.455, 6.45], [1.114, 6.364, 7.344], [6.284, 1.548, 8.829], [2.072, 2.208, 8.932], [2.573, 7.153, 5.314], [4.028, 4.717, 8.936], [5.128, 5.672, 8.283], [10.074, 2.445, 10.665], [10.448, 8.768, 9.366], [6.64, 1.864, 7.264], [7.368, 5.939, 6.194], [4.276, 5.628, 12.35], [10.316, 0.201, 13.694], [9.72, 6.785, 12.844], [6.02, 8.371, 15.963], [9.496, 8.738, 6.522], [3.752, 9.564, 5.866], [1.523, 3.654, 6.822], [3.108, 1.336, 11.549], [0.637, 1.496, 9.63], [4.504, 4.056, 10.308], [0.493, 5.216, 5.126], [7.813, 8.725, 12.338], [6.892, 3.44, 6.987], [8.503, 4.963, 15.094], [9.544, 8.254, 8.083], [1.056, 6.641, 5.752], [9.561, 8.196, 10.591], [0.309, 10.316, 9.537], [1.605, 1.211, 11.09], [3.296, 7.754, 7.731], [2.926, 1.389, 6.605], [8.011, 1.134, 6.866], [9.295, 1.342, 12.984], [4.478, 3.947, 11.885], [10.473, 7.84, 5.569], [5.292, 7.533, 5.834], [9.605, 1.288, 6.838], [10.063, 10.273, 6.456], [5.279, 0.497, 9.517], [0.107, 3.94, 6.118], [7.954, 8.522, 5.98], [10.096, 2.412, 5.73], [5.605, 6.658, 12.017], [2.975, 1.552, 18.341], [6.058, 10.011, 19.726], [2.022, 4.704, 21.652], [8.742, 1.203, 23.034], [1.532, 2.987, 17.66], [4.74, 8.209, 21.459], [3.495, 1.206, 23.044], [6.156, 2.955, 21.934], [5.726, 8.57, 17.579], [1.906, 10.201, 18.124], [4.854, 2.87, 16.027], [9.992, 4.708, 21.448], [2.854, 4.38, 18.743], [9.991, 1.206, 21.452], [4.791, 2.959, 23.41], [2.217, 9.764, 16.185], [4.741, 1.209, 21.456], [0.908, 6.456, 21.934], [3.619, 6.732, 19.038], [8.689, 9.924, 19.573], [0.982, 8.186, 17.901], [9.99, 8.207, 21.449], [2.021, 8.207, 21.654], [5.704, 1.332, 17.612], [10.039, 2.958, 23.408], [7.599, 9.956, 23.458], [7.598, 6.451, 23.463], [7.396, 9.993, 17.991], [6.156, 9.956, 21.936], [10.226, 6.657, 15.669], [8.275, 4.504, 17.71], [2.348, 2.956, 23.469], [9.875, 8.238, 19.251], [9.716, 1.243, 19.358], [3.567, 9.719, 19.179], [2.349, 9.956, 23.468], [0.71, 9.986, 19.806], [3.493, 8.206, 23.046], [7.27, 1.205, 21.642], [4.741, 4.713, 21.458], [2.021, 1.206, 21.656], [2.582, 6.625, 16.365], [0.908, 2.955, 21.938], [5.65, 2.931, 19.812], [8.538, 6.33, 16.764], [5.972, 6.427, 19.813], [10.04, 9.952, 23.408], [8.744, 8.202, 23.035], [9.622, 4.617, 19.337], [7.597, 2.953, 23.457], [4.654, 1.082, 19.289], [4.908, 8.162, 19.375], [0.907, 9.955, 21.937], [1.889, 6.164, 18.239], [7.271, 4.706, 21.644], [8.678, 3.892, 12.706], [5.885, 3.45, 12.434], [2.958, 3.479, 16.236], [7.267, 8.203, 21.65], [3.493, 4.705, 23.045], [10.04, 6.453, 23.405], [8.744, 4.703, 23.033], [0.715, 6.474, 19.862], [0.519, 1.142, 17.808], [4.79, 6.456, 23.42], [0.583, 2.948, 19.701], [2.348, 6.456, 23.465], [4.727, 4.819, 19.279], [8.666, 8.469, 17.508], [8.886, 6.5, 18.942], [4.792, 9.958, 23.414], [6.154, 6.453, 21.941], [7.187, 2.909, 18.174], [1.956, 2.758, 14.484], [8.316, 1.23, 17.761], [6.914, 4.37, 13.886], [5.484, 4.102, 17.575], [6.879, 7.021, 15.887], [10.15, 5.229, 13.956], [1.309, 0.724, 14.019], [4.698, 8.395, 15.059], [7.557, 0.713, 14.506], [6.768, 2.471, 15.122], [0.592, 2.874, 15.808], [4.959, 4.564, 14.845], [8.516, 2.914, 19.709], [3.39, 6.226, 14.557], [6.679, 6.156, 13.086], [0.505, 3.388, 13.056], [1.177, 8.033, 15.758], [9.373, -0.069, 14.983], [2.355, 7.978, 14.117], [3.303, 9.959, 14.382], [6.861, 9.798, 15.806], [5.243, 8.222, 12.291]]}, "run_times": ["melt and quench of 2 cells with the learned potential PET-MAD, 64 runs (167 atoms): 2,352 to 5,204 s each on 4 vCPUs (AMD EPYC, Intel Xeon).", "r²SCAN relaxation, 128 runs (167 atoms): 99 to 1,208 s each on 16 vCPUs (AMD EPYC, Intel Xeon).", "HSE06 single point, 4 runs (167 atoms): 460 to 646 s each on 16 vCPUs (AMD EPYC)."]}